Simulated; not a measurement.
{"formula": "Ge4SeS3", "space_group": "P-1", "property": "point defect", "of": {"defect": "S vacancy", "site": ["S", "2i", 0.2967, 0.8087, 0.8512]}, "method": {"name": "DD-RSH-CAM supercell at one k-point, with the atoms relaxed from where r²SCAN+rVV10 left them after a search in PBEsol, and corrected for its size, with r²SCAN+rVV10's changes of energy in a larger supercell of 144 atoms", "program": "VASP 6.6.1, with our DFT code for the band gap and the permittivities, and pydefect 0.10.1 for the correction", "known_error": "Seven anion vacancies' levels were 0.2 eV from measured ones on average; those tests had no larger supercell and no relaxation in the hybrid."}, "notes": ["The remaining notes are on the crystal's structure and ground state.", "The gap in r²SCAN+rVV10 is typically 20 to 30% too narrow, by our tests."], "caution": "Some of these results are doubtful; see the notes after them.", "structure": {"cell": {"a": 5.772, "b": 5.772, "c": 11.264, "alpha": 101.97, "beta": 101.65, "gamma": 101.43}, "sites": [["Ge", "2i", 0.114, 0.2517, 0.117], ["Ge", "2i", 0.2436, 0.624, 0.6295], ["Ge", "2i", 0.2426, 0.8628, 0.3712], ["Ge", "2i", 0.3783, 0.2492, 0.8776], ["Se", "2i", 0.2989, 0.2984, 0.3498], ["S", "2i", 0.194, 0.2135, 0.6569], ["S", "2i", 0.2077, 0.6945, 0.1495], ["S", "2i", 0.2967, 0.8087, 0.8512]], "relaxed_in": "r²SCAN+rVV10", "starting_structure": "an ordered model of a disordered alloy, made by putting other elements into a structure from the Materials Project or the Crystallography Open Database and relaxing it with the learned potential PET-OMat"}, "values": {"host_band_gap_eV": 1.62, "stable_charges": [2, 0, -2], "further_charges_may_be_stable": true, "transition_levels": [{"charges": "+2/0", "above_valence_band_eV": 0.56, "below_conduction_band_eV": 1.06}, {"charges": "0/-2", "above_valence_band_eV": 0.87, "below_conduction_band_eV": 0.75}]}, "ground_state": {"method": "r²SCAN+rVV10", "program": "our DFT code", "energy_above_hull_meV_per_atom": 27, "magnetic_order": "none"}, "notes_on_the_results": {"notes": ["Charges from +2 to −2 were calculated, in a supercell of 64 atoms whose images lie 11.5 Å apart. There, at one mean-value k-point, away from Γ, VASP relaxed 35 defect structures with PBEsol, and then, with r²SCAN+rVV10, the best at each charge that the defect held. A relaxation stops, often at its first step in the second functional, once it is predicted to gain under 4 meV more in the first or 8 meV in the second, and that gain is counted. One that runs out of steps may have up to 50 meV left. The size correction (after Kumagai and Oba) uses a static permittivity of 17 to 21 by axis. Each of three sites of S had its own search through the charges. The numbers here are for the site S3, on which the defect costs least in r²SCAN+rVV10, to within 0.1 eV, in mid-gap.", "VASP then relaxed the perfect cell and five of the defect's structures in DD-RSH-CAM, on the same lattice but without dispersion forces. The perfect cell's atoms moved by up to 0.03 Å, which gained 0.09 eV, and the defect's structures were given the same moves beforehand. The valence-band top is the perfect cell's highest level, moved by r²SCAN's step from its k-point to the true top. The gap of 1.62 eV is DD-RSH-CAM's by our DFT code on r²SCAN's structure, plus the 0.03 eV by which relaxing widened it at the cell's k-point. DD-RSH-CAM's share of exact exchange falls from 100% at short range to 9% at long range, which is the inverse of the crystal's electronic permittivity, and is half way between at 0.4 Å.", "With r²SCAN+rVV10, VASP also relaxed the states that are stable or nearly so in a larger supercell, of 144 atoms whose images lie 15.3 Å apart, and corrected them likewise. That changed their energies by +0.06 eV at +2, −0.06 eV at +1, −0.13 eV at 0, −0.16 eV at −1 and −0.42 eV at −2. DD-RSH-CAM wasn't run in that cell, and its energies at those charges are given the same changes.", "As the Fermi level rises through the gap, the defect's charge goes from +2 to 0, then −2. (+2/0) lies 0.56 eV above the valence-band top and 1.06 eV below the conduction-band bottom. It takes more than one electron at once (negative U), and there the charge +1 lies 0.14 eV higher. (0/−2) lies 0.87 eV above the valence-band top and 0.75 eV below the conduction-band bottom. It takes more than one electron at once, but there the charge −1 lies 0.06 eV higher, so near that a negative U isn't shown.", "Counting from the valence-band top, the study from r²SCAN+rVV10's energies, in HSE06's gap of 1.6 eV, has (+2/0) at 0.41 eV; (0/−2) at 0.84 eV. That puts (+2/0) 1.22 eV and (0/−2) 0.79 eV below HSE06's conduction-band bottom.", "At a charge of +2, its 3 nearest Ge (at first 2.42 Å away) move about 0.65 Å outwards. At a charge of 0, its 3 nearest Ge (at first 2.42 Å away) move about 0.3 Å inwards. At a charge of −2, one Ge atom nearby moves 1.9 Å, into the empty site, and then has 2 Ge at 2.57 Å and 1 Se at 2.66 Å.", "The defect's own relaxation in DD-RSH-CAM gained 0.02 eV at +2, 0.02 eV at +1, 0.01 eV at 0, 0.02 eV at −1 and 0.02 eV at −2.", "The following capture's numbers are only for information, and aren't settled, since one of its two states isn't counted as stable. At a charge of −2 the defect can capture a hole from the valence-band top, which frees 0.81 eV. The atoms then move, by 4.7 amu^½ Å in mass-weighted distance, and give 0.25 eV to phonons, so the emission peaks at 0.56 eV. Of that relaxation, 0.04 eV is the correction for the cell's size, mostly for the ions' polarisation beyond it. The motion and its forces are only those within the cell. By the forces that set off that motion, the phonons' mean energy is 17 meV, and so the Huang–Rhys factor is 14. That makes the band 0.15 eV wide at half its height in the cold, and 0.27 eV at 300 K. The two states' parabolas cross 0.32 eV up, which is the classical barrier to capture without light. Any error in DD-RSH-CAM's gap passes into these energies. This capture is at the level (−1/−2), 0.81 eV above the valence-band top and 0.81 eV below the conduction-band bottom. That isn't among the levels above, since the state at a charge of −1 misses being stable by 0.06 eV where it comes nearest. In that state, with one unpaired electron and 44% of the atoms' spin on one Ge, one Ge atom nearby moves 1.9 Å, into the empty site, and then has 2 Ge at 2.53 to 2.61 Å and 1 Se at 2.57 Å.", "The levels on the other sites are only for information, and are from r²SCAN+rVV10's energies in the first supercell, counted from HSE06's valence-band top. On S2 it costs 0.02 eV more in mid-gap, and has (+2/0) at 0.48 eV; (0/−1) at 0.89 eV; (−1/−2) at 1.02 eV. On S1 it costs 0.04 eV less in mid-gap, and has (+2/+1) at 0.33 eV; (+1/0) at 0.44 eV. Another site is within 0.1 eV of the cheapest somewhere in the gap, and its acceptor and deepest levels may differ from the reported site's by over 0.25 eV, so the real crystal may have both sites' levels.", "At a charge of −2 it has in effect become Ge on S's site beside a vacancy of Ge. No barrier to that change was calculated, so a plain vacancy may persist, with other levels. Only the nearest neighbours are listed, so longer bonds may be left out. An element's sites are numbered in the order in which the structure lists them."]}, "run_times": {"this_property": ["Our DFT code, r²SCAN DFPT permittivity and Born charges with their ground state (16 atoms, 84 k-points, further k-points of its own for the field's response): 2.5 min on 16 vCPUs (AMD EPYC).", "Our DFT code, RPA@r²SCAN dielectric matrix at one q-point with its ground state (16 atoms, 4 k-points, 1,452 empty bands, 150 eV screening cutoff): 62 s on 16 vCPUs (AMD EPYC).", "Our DFT code, DD-RSH-CAM single point (16 atoms, 60 k-points): 3.0 min on 32 vCPUs (AMD EPYC).", "Our DFT code, DD-RSH-CAM's screened stand-in single point with band energies (16 atoms, 60 k-points, bands at 6 k-points): 7.3 min on 32 vCPUs (Intel Xeon).", "Our DFT code, r²SCAN single point, 2 runs (16 atoms): 17 s (32 k-points) and 72 s (120 k-points) on 4 vCPUs (Intel Xeon).", "Our DFT code, r²SCAN single point with band energies (16 atoms, 32 k-points, bands at 139 k-points): 3 s on one H100 GPU.", "Our DFT code, r²SCAN single point with band energies, 3 runs (16 atoms): from 23 s (32 k-points, bands at 15 k-points) to 30 s (64 k-points, bands at 4 k-points) on 4 vCPUs (Intel Xeon), summing to 81 s.", "Our DFT code, HSE06 single point with band energies (16 atoms, 60 k-points, bands at 6 k-points): 4.5 min on 32 vCPUs (AMD EPYC).", "Our DFT code, r²SCAN DFPT Γ-point phonons, permittivity and Born charges with their ground state (16 atoms, 84 k-points, further k-points of its own for the field's response): 2.9 min on 16 vCPUs (AMD EPYC).", "pydefect, finite-size charge corrections, 44 runs: 2 to 4 s each on 4 vCPUs, summing to 97 s.", "Its runs, timed or not, include those on the perfect crystal, and the semilocal search for the defect's structures."]}}